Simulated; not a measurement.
{"guest": "Ni", "face": "RhAl(110)", "about": "Ni in place of Al, from the face inwards. That bears on whether it gathers at the face of a growing film of RhAl, or is buried in it. The face was cut from the crystal with a = 2.99 Å, with Al and Rh outermost.", "method": "Plane-wave PAW DFT in VASP 6.6.1, with its usual datasets at 450 eV. rev-vdW-DF2 made the structures, from the proposals of the learned potential PET-MAD. RPBE, BEEF-vdW and r²SCAN+rVV10 are single points on those, with all lengths scaled to each one's own lattice. The face is an ideal one, in a small cell with no other defect, and energies are electronic unless they say otherwise. The slab is Al36Rh36, 10.7 Å thick with its lowest 24 atoms held, in a cell of 0.76 nm² by 24.1 Å. Its k-mesh is 3×3 for structures and 4×4 shifted for energies, which are extrapolated from a Gaussian smearing of 0.2 eV, and have a dipole correction. The slab's runs have no spin, and each state was tested for a magnet from one start in rev-vdW-DF2. Against rev-vdW-DF2's, lengths are +1.1% in RPBE, +0.7% in BEEF-vdW, -0.5% in r²SCAN+rVV10. The guest is counted from ferromagnetic solid Ni, and the atom that it replaces from solid Al, which needn't be in equilibrium with this compound.", "search": "One Al atom was replaced in each of 3 of its planes. At each site, PET-MAD relaxed 32 starts up to 1.5 Å off the site, and DFT the lowest one or two that stayed within 2.4 Å of it and left the other atoms on theirs. Any structure in which whole planes of the film had slid was set aside, even if lower, since these values are for the unfaulted film. The guest may be lower between the atoms, on top of the face, or where a neighbour has filled the site, none of which is sought here, and nor is any barrier.", "known_errors": ["Our check against measurements, mostly quoted ones, had only lone atoms in pure metals, with no halogen and only two on a lattice site. It added the interstitials' zero-point energies. For the deepest H's energy against the enthalpy of solution in the bulk, in 14 cases (H), rev-vdW-DF2 was off by a mean 0.11 eV (24% of their mean size), and by 21% in the changes between them, which met our mark. The first figure is 42% in RPBE, 52% in BEEF-vdW and 23% in r²SCAN+rVV10. For the face's state against the deepest, beside the enthalpy of segregation, in 15 cases (C, S, Si and H), rev-vdW-DF2 was off by a mean 0.29 eV (23% of their mean size), and by 56% in the changes between them, which missed our mark. The first figure is 25% in RPBE, 25% in BEEF-vdW and 30% in r²SCAN+rVV10. Those on a lattice site were off by 0.70 eV (50%) and 0.75 eV (79%), against measurements that we had marked beforehand as weak.", "In random samples, the differences between a case's states and tops moved by a mean 0.01 eV (1% of their mean size) and at most 0.10 eV, in 174 cases, with two more k-points each way in rev-vdW-DF2. Lone atoms' formation energies then moved by a mean 0.01 eV (1% of their mean size) and at most 0.14 eV, in 171 cases. The Bader charges' grid wasn't tested.", "Our DFT code, a second code with its own datasets, differed on the energies between states and tops by a mean 0.02 eV (1% of their mean size) and at most 0.14 eV, in 122 cases, and in r²SCAN+rVV10 by a mean 0.02 eV (1% of their mean size) and at most 0.15 eV, in 122 cases. It didn't repeat the formation energies.", "On lattice sites, a larger slab moved those differences in rev-vdW-DF2 by a mean 0.11 eV (13% of their mean size) and at most 0.53 eV, in 18 cases, and the formation energies by a mean 0.09 eV (5% of their mean size) and at most 0.59 eV, in 20 cases.", "Between the atoms, a larger slab moved those differences in rev-vdW-DF2 by a mean 0.08 eV (4% of their mean size) and at most 0.37 eV, in 9 cases, and the formation energies by a mean 0.05 eV (4% of their mean size) and at most 0.20 eV, in 9 cases.", "With three times the starts, on the same potential, 1 of 119 states and 1 of 15 tops were new or over 0.05 eV lower."], "sites": [{"site_under_the_outermost_atoms_Å": 0.0, "the_guest_lies": "in the site", "formation_energy_eV": {"rev-vdW-DF2": 2.34, "RPBE": 2.11, "BEEF-vdW": 2.1, "r²SCAN+rVV10": 2.54, "range": "0.44 eV, 19% of their mean size", "signs": "agree"}, "energy_over_that_at_4.3_Å_eV": {"rev-vdW-DF2": 0.16, "RPBE": 0.01, "BEEF-vdW": 0.02, "r²SCAN+rVV10": 0.14, "range": "0.15 eV, of values near zero", "signs": "too near zero to tell"}, "in_rev-vdW-DF2": {"move_off_the_site_Å": 0.09, "height_over_the_clean_face's_outermost_atoms_Å": -0.09, "nearest_neighbours_Å": {"Rh": [2.61, 2.61, 2.62, 2.62, 2.62, 2.62], "Al": [2.87, 2.87, 2.97, 2.97]}, "bader_charge_e": 0.0, "largest_move_of_a_film_atom_Å": 0.13, "it_and_its_neighbours_Å": "Ni 0.00 0.00 -0.09; Rh -2.52 0.67 -0.21; Rh 2.52 -0.67 -0.21; Rh -0.49 1.40 -2.26; Rh 1.56 2.11 -0.20; Rh 0.49 -1.40 -2.26; Rh -1.55 -2.11 -0.20; Al -0.95 2.70 -0.03; Al 0.95 -2.70 -0.03; Al -1.98 -0.70 -2.19; Al 1.98 0.70 -2.19"}}, {"site_under_the_outermost_atoms_Å": 2.2, "the_guest_lies": "in the site", "formation_energy_eV": {"rev-vdW-DF2": 2.28, "RPBE": 2.19, "BEEF-vdW": 2.18, "r²SCAN+rVV10": 2.5, "range": "0.32 eV, 14% of their mean size", "signs": "agree"}, "energy_over_that_at_4.3_Å_eV": {"rev-vdW-DF2": 0.09, "RPBE": 0.09, "BEEF-vdW": 0.1, "r²SCAN+rVV10": 0.1, "range": "0.01 eV, of values near zero", "signs": "agree"}, "in_rev-vdW-DF2": {"move_off_the_site_Å": 0.03, "height_over_the_clean_face's_outermost_atoms_Å": -2.21, "nearest_neighbours_Å": {"Rh": [2.52, 2.52, 2.59, 2.59, 2.6, 2.6, 2.62, 2.62], "Al": [2.94, 2.94, 2.96, 2.96, 2.98, 2.98]}, "bader_charge_e": 0.08, "largest_move_of_a_film_atom_Å": 0.09, "it_and_its_neighbours_Å": "Ni 0.00 0.00 -2.21; Rh 0.50 -1.43 -0.20; Rh -0.50 1.43 -0.20; Rh -2.49 0.71 -2.25; Rh 2.49 -0.71 -2.25; Rh -1.49 -2.12 -2.26; Rh 1.49 2.12 -2.26; Rh 0.50 -1.42 -4.35; Rh -0.50 1.42 -4.35; Al -1.96 -0.69 -4.28; Al 1.96 0.69 -4.28; Al 0.98 -2.79 -2.20; Al -0.98 2.79 -2.20; Al -1.96 -0.70 -0.09; Al 1.97 0.70 -0.09"}}, {"site_under_the_outermost_atoms_Å": 4.3, "the_guest_lies": "in the site", "formation_energy_eV": {"rev-vdW-DF2": 2.18, "RPBE": 2.1, "BEEF-vdW": 2.08, "r²SCAN+rVV10": 2.4, "range": "0.32 eV, 15% of their mean size", "signs": "agree"}, "in_rev-vdW-DF2": {"move_off_the_site_Å": 0.02, "height_over_the_clean_face's_outermost_atoms_Å": -4.33, "nearest_neighbours_Å": {"Rh": [2.56, 2.56, 2.6, 2.6, 2.6, 2.6, 2.61, 2.61], "Al": [2.94, 2.94, 2.94, 2.94, 2.96, 2.96]}, "bader_charge_e": 0.05, "largest_move_of_a_film_atom_Å": 0.05, "it_and_its_neighbours_Å": "Ni 0.00 0.00 -4.33; Rh 0.50 -1.42 -2.25; Rh -0.50 1.42 -2.25; Rh 0.50 -1.42 -6.45; Rh -0.50 1.42 -6.45; Rh 2.50 -0.71 -4.34; Rh -2.50 0.71 -4.34; Rh -1.51 -2.12 -4.34; Rh 1.51 2.13 -4.34; Al 0.98 -2.77 -4.33; Al -0.98 2.77 -4.33; Al -1.96 -0.69 -6.41; Al 1.96 0.69 -6.41; Al -1.96 -0.69 -2.23; Al 1.96 0.69 -2.23"}}], "run_times": ["rev-vdW-DF2 single points on a crystal at several volumes in VASP, 3 runs (1 to 2 atoms): 356 to 419 s each on 16 vCPUs (AMD EPYC).", "RPBE single points on a crystal at several volumes in VASP, 3 runs (1 to 2 atoms): 19 to 41 s each on 16 vCPUs (AMD EPYC).", "BEEF-vdW single points on a crystal at several volumes in VASP, 3 runs (1 to 2 atoms): 347 to 402 s each on 16 vCPUs (AMD EPYC).", "r²SCAN+rVV10 single points on a crystal at several volumes in VASP, 3 runs (1 to 2 atoms): 100 to 111 s each on 16 vCPUs (AMD EPYC).", "a search with the learned potential PET-MAD, 4 runs (72 atoms): 43 to 48 s each on 16 vCPUs (AMD EPYC, Intel Xeon).", "rev-vdW-DF2 relaxation of a slab in VASP, with the learned potential PET-MAD choosing the steps, 5 runs (72 atoms): 584 to 1,335 s each on 16 vCPUs (AMD EPYC, Intel Xeon).", "rev-vdW-DF2 single point on a slab in VASP, with Bader's charges by critic2, 4 runs (72 atoms): 408 to 966 s each on 16 vCPUs (AMD EPYC).", "RPBE, BEEF-vdW and r²SCAN+rVV10 single points on a slab in VASP, 4 runs (72 atoms): 2,303 to 6,491 s each on 16 vCPUs (AMD EPYC).", "rev-vdW-DF2 test for spin in VASP, 4 runs (72 atoms): 3,481 to 10,799 s each on 16 vCPUs (AMD EPYC, Intel Xeon)."]}